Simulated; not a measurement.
{"series": "the reactions of one N vacancy (at N240, a vacancy of N) in a stack of Si₃N₄ on the polar faces of Al₀.₂₅Ga₀.₇₅N, by the reagent", "what_changes": "the reagent", "about": "These values are gathered from the members' own records, and the series may have further members that aren't given here. A pair of members is compared in the methods that have both. The methods disagree on it if two put it in opposite orders, each by more than any stated margin, and it's otherwise too close to tell if one is within that margin. Signs are counted likewise. A percentage is null where the mean size is within the margin. Agreement between methods doesn't show that they're right.", "quantities": [{"quantity": "the barrier from the start, in eV", "methods_and_checks": ["Plane-wave PAW DFT, with waves that fade out about a cutoff of 510 eV and end at 561, the one k-point (¼, ¼, ¼) and 0.01 eV of Gaussian smearing. A learned potential proposed each route, and r²SCAN and HSE06 each relaxed its ends and its elastic band, unless a member's note says otherwise. The other hybrids are single points on HSE06's path, and the other functionals on r²SCAN's. Each member has its own lowest route, so the partner atoms can differ, as well as what the series changes. A route has a start and an end. Each is this route's own local minimum, with the reactants or the products side by side, and their lowest form can lie well under it. Against 10 measured activation energies of H₂'s reaction with dangling bonds and of the H's loss, with zero-point terms, HSE06 was 0.35 eV off on average (16% of their size). That missed our marks, but beat predicting no change between like cases. The others' mean misses were: HISS 0.36 eV (17%), r²SCAN 0.39 eV (18%). At the Si and Ge of a channel, its barriers counted from H₂ in the gas were on average 0.33 eV too low (21%), and its energies to free an H atom 0.48 eV too high (18%). Some of the measured barriers count from H₂ dissolved in the oxide, which could move that first error by 0.1 eV (6%) either way. Those are all in Si, SiGe, SiC or SiO₂, and no other material's, passivant's or step's energy was checked."], "members": [{"member": "H that leaves", "note": "The step is H in the N vacancy → the vacancy + H on a nearby anion, in a cell of charge +2.", "HSE06": 1.53, "HISS": 1.66, "r²SCAN": 1.39}, {"member": "H₂", "note": "The step is the N vacancy + H₂ → 2 H on its cations, in a cell of charge +1. In HSE06 and r²SCAN the step between the relaxed ends differs from its name, as Si218–Si229 also breaks and Si229–H294 also forms.", "HSE06": 0.67, "HISS": 0.74, "r²SCAN": 0.54}], "agreement": {"margin": 0.05, "all methods": {"on_each_member's_sign": {"agree": 2, "disagree": 0}, "on_each_pair's_order": {"agree": 1, "disagree": 0}}, "HISS against HSE06": {"on_each_member's_sign": {"agree": 2, "disagree": 0}, "on_each_pair's_order": {"agree": 1, "disagree": 0}, "mean_difference": 0.1, "mean_absolute_difference_as_percent_of_the_mean_size": 9.1, "mean_absolute_difference_in_changes_between_members_as_percent_of_their_mean_size": 7.0}, "r²SCAN against HSE06": {"on_each_member's_sign": {"agree": 2, "disagree": 0}, "on_each_pair's_order": {"agree": 1, "disagree": 0}, "mean_difference": -0.135, "mean_absolute_difference_as_percent_of_the_mean_size": 12.3, "mean_absolute_difference_in_changes_between_members_as_percent_of_their_mean_size": 1.2}}}, {"quantity": "the reverse barrier, in eV", "methods_and_checks": ["Plane-wave PAW DFT, with waves that fade out about a cutoff of 510 eV and end at 561, the one k-point (¼, ¼, ¼) and 0.01 eV of Gaussian smearing. A learned potential proposed each route, and r²SCAN and HSE06 each relaxed its ends and its elastic band, unless a member's note says otherwise. The other hybrids are single points on HSE06's path, and the other functionals on r²SCAN's. Each member has its own lowest route, so the partner atoms can differ, as well as what the series changes. A route has a start and an end. Each is this route's own local minimum, with the reactants or the products side by side, and their lowest form can lie well under it. Against 10 measured activation energies of H₂'s reaction with dangling bonds and of the H's loss, with zero-point terms, HSE06 was 0.35 eV off on average (16% of their size). That missed our marks, but beat predicting no change between like cases. The others' mean misses were: HISS 0.36 eV (17%), r²SCAN 0.39 eV (18%). At the Si and Ge of a channel, its barriers counted from H₂ in the gas were on average 0.33 eV too low (21%), and its energies to free an H atom 0.48 eV too high (18%). Some of the measured barriers count from H₂ dissolved in the oxide, which could move that first error by 0.1 eV (6%) either way. Those are all in Si, SiGe, SiC or SiO₂, and no other material's, passivant's or step's energy was checked."], "members": [{"member": "H that leaves", "note": "The step is H in the N vacancy → the vacancy + H on a nearby anion, in a cell of charge +2.", "HSE06": 2.4, "HISS": 2.61, "r²SCAN": 2.24}, {"member": "H₂", "note": "The step is the N vacancy + H₂ → 2 H on its cations, in a cell of charge +1. In HSE06 and r²SCAN the step between the relaxed ends differs from its name, as Si218–Si229 also breaks and Si229–H294 also forms.", "HSE06": 1.01, "HISS": 1.09, "r²SCAN": 1.0}], "agreement": {"margin": 0.05, "all methods": {"on_each_member's_sign": {"agree": 2, "disagree": 0}, "on_each_pair's_order": {"agree": 1, "disagree": 0}}, "HISS against HSE06": {"on_each_member's_sign": {"agree": 2, "disagree": 0}, "on_each_pair's_order": {"agree": 1, "disagree": 0}, "mean_difference": 0.145, "mean_absolute_difference_as_percent_of_the_mean_size": 8.5, "mean_absolute_difference_in_changes_between_members_as_percent_of_their_mean_size": 9.4}, "r²SCAN against HSE06": {"on_each_member's_sign": {"agree": 2, "disagree": 0}, "on_each_pair's_order": {"agree": 1, "disagree": 0}, "mean_difference": -0.085, "mean_absolute_difference_as_percent_of_the_mean_size": 5.0, "mean_absolute_difference_in_changes_between_members_as_percent_of_their_mean_size": 10.8}}}, {"quantity": "the reaction energy, in eV", "methods_and_checks": ["Plane-wave PAW DFT, with waves that fade out about a cutoff of 510 eV and end at 561, the one k-point (¼, ¼, ¼) and 0.01 eV of Gaussian smearing. A learned potential proposed each route, and r²SCAN and HSE06 each relaxed its ends and its elastic band, unless a member's note says otherwise. The other hybrids are single points on HSE06's path, and the other functionals on r²SCAN's. Each member has its own lowest route, so the partner atoms can differ, as well as what the series changes. A route has a start and an end. Each is this route's own local minimum, with the reactants or the products side by side, and their lowest form can lie well under it. Against 10 measured activation energies of H₂'s reaction with dangling bonds and of the H's loss, with zero-point terms, HSE06 was 0.35 eV off on average (16% of their size). That missed our marks, but beat predicting no change between like cases. The others' mean misses were: HISS 0.36 eV (17%), r²SCAN 0.39 eV (18%). At the Si and Ge of a channel, its barriers counted from H₂ in the gas were on average 0.33 eV too low (21%), and its energies to free an H atom 0.48 eV too high (18%). Some of the measured barriers count from H₂ dissolved in the oxide, which could move that first error by 0.1 eV (6%) either way. Those are all in Si, SiGe, SiC or SiO₂, and no other material's, passivant's or step's energy was checked."], "members": [{"member": "H that leaves", "note": "The step is H in the N vacancy → the vacancy + H on a nearby anion, in a cell of charge +2.", "HSE06": -0.87, "HISS": -0.95, "r²SCAN": -0.84}, {"member": "H₂", "note": "The step is the N vacancy + H₂ → 2 H on its cations, in a cell of charge +1. In HSE06 and r²SCAN the step between the relaxed ends differs from its name, as Si218–Si229 also breaks and Si229–H294 also forms.", "HSE06": -0.35, "HISS": -0.34, "r²SCAN": -0.46}], "agreement": {"margin": 0.05, "all methods": {"on_each_member's_sign": {"agree": 2, "disagree": 0}, "on_each_pair's_order": {"agree": 1, "disagree": 0}}, "HISS against HSE06": {"on_each_member's_sign": {"agree": 2, "disagree": 0}, "on_each_pair's_order": {"agree": 1, "disagree": 0}, "mean_difference": -0.035, "mean_absolute_difference_as_percent_of_the_mean_size": 7.4, "mean_absolute_difference_in_changes_between_members_as_percent_of_their_mean_size": 17.3}, "r²SCAN against HSE06": {"on_each_member's_sign": {"agree": 2, "disagree": 0}, "on_each_pair's_order": {"agree": 1, "disagree": 0}, "mean_difference": -0.04, "mean_absolute_difference_as_percent_of_the_mean_size": 11.5, "mean_absolute_difference_in_changes_between_members_as_percent_of_their_mean_size": 26.9}}}]}